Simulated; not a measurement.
{"series": "A molecule breaks one of a surface atom's bonds (the etchant: H₂S; the proton's relay: none; the surface: amorphous SiO₂ with 4.1 OH per nm²; the site: 1; the atom's end groups at first: F; the kind of bond: one to the solid; the earlier steps' gas: HF)", "what_changes": "the number of earlier steps on that atom", "about": "These values are gathered from the members' own records, and the series may have further members that aren't given here. A pair of members is compared in the methods that have both. The methods disagree on it if two put it in opposite orders, each by more than any stated margin, and it's otherwise too close to tell if one is within that margin. Signs are counted likewise. A percentage is null where the mean size is within the margin. Agreement between methods doesn't show that they're right.", "quantities": [{"quantity": "the barrier from the lowest earlier minimum on the surface to the saddle, in eV", "methods_and_checks": ["Plane-wave PAW DFT on slabs in VASP 6.6.1, with no zero-point terms. A learned potential proposed the structures, r²SCAN+rVV10 converged them, and any other method is a single point on those. Where 17 saddles from the same search were set against experiments, mostly for small molecules on silicon and metals, r²SCAN+rVV10's energy from the gas was off by 0.38 eV on average (70% of their mean size), and too low in 16. Against seven measured activation energies of eliminations from silanes, halodisilanes and germanes in the gas, r²SCAN+rVV10 with zero-point terms was off by 0.18 eV on average (8%), and missed our mark on the changes between like reactions (0.28 eV off, or about 100% of their mean size). On those molecules ωB97M-V (7%) and CCSD(T) (5%) met our marks. The highest step of one atom's removal didn't predict the measured activation energies of eight whole etches of Si and SiO₂, and missed our mark. Three of those, all by halogens or their atoms, had a stage for which no path to a stable product was found, and the other five were off by 0.8 eV on average (about 80%). These checks, and any counts of repeated searches, are from calculations in our DFT code, another code. The quickest 26 of 28 steps that were searched afresh in both codes had the same sort of outcome, though in one a search found only a part of the path. Their r²SCAN+rVV10 barriers and other energies differed by a mean 0.018 eV (under 2%), and by at most 0.05 eV but for two reaction energies (0.13 and 0.28 eV), whose searches probably found different products. The other 2 weren't compared. RPBE has no dispersion term, so can put a state that dispersion binds, as it does a large adsorbed molecule, far too high. The methods' agreement is therefore also counted without it. A value “on a cluster” is a hybrid's on the slab, corrected to the named method on a cluster that is cut from it, and so isn't independent of that hybrid's."], "members": [{"member": "0, (*O)₃SiF, bond to *O (a back bond)", "note": "Its own record lists a doubt. It counts from a form of the surface 0.25 eV below the prepared one.", "r²SCAN+rVV10": 1.9, "CCSD(T) on a cluster": 2.24, "HSE06-D3(BJ)": 1.97, "rev-vdW-DF2": 1.79, "RPBE": 1.79, "ωB97M-V on a cluster": 2.11}, {"member": "1, (*O)₂SiF₂, bond to *O (a back bond)", "note": "Its own record lists a doubt.", "r²SCAN+rVV10": 1.66, "CCSD(T) on a cluster": 2.02, "HSE06-D3(BJ)": 1.74, "rev-vdW-DF2": 1.58, "RPBE": 1.83, "ωB97M-V on a cluster": 1.89}, {"member": "2, (*O)SiF₃, bond to *O (a back bond)", "note": "Its own record lists a doubt.", "r²SCAN+rVV10": 1.5, "CCSD(T) on a cluster": 1.85, "HSE06-D3(BJ)": 1.57, "rev-vdW-DF2": 1.42, "RPBE": 1.61, "ωB97M-V on a cluster": 1.7}], "agreement": {"margin": 0.03, "all methods but CCSD(T) on a cluster and RPBE and ωB97M-V on a cluster": {"on_each_member's_sign": {"agree": 3, "disagree": 0}, "on_each_pair's_order": {"agree": 3, "disagree": 0}}, "all methods": {"on_each_member's_sign": {"agree": 3, "disagree": 0}, "on_each_pair's_order": {"agree": 2, "disagree": 1}}, "HSE06-D3(BJ) against r²SCAN+rVV10": {"on_each_member's_sign": {"agree": 3, "disagree": 0}, "on_each_pair's_order": {"agree": 3, "disagree": 0}, "mean_difference": 0.0733, "mean_absolute_difference_as_percent_of_the_mean_size": 4.3, "mean_absolute_difference_in_changes_between_members_as_percent_of_their_mean_size": 2.5}, "rev-vdW-DF2 against r²SCAN+rVV10": {"on_each_member's_sign": {"agree": 3, "disagree": 0}, "on_each_pair's_order": {"agree": 3, "disagree": 0}, "mean_difference": -0.09, "mean_absolute_difference_as_percent_of_the_mean_size": 5.3, "mean_absolute_difference_in_changes_between_members_as_percent_of_their_mean_size": 7.5}, "CCSD(T) on a cluster against r²SCAN+rVV10": {"on_each_member's_sign": {"agree": 3, "disagree": 0}, "on_each_pair's_order": {"agree": 3, "disagree": 0}, "mean_difference": 0.35, "mean_absolute_difference_as_percent_of_the_mean_size": 20.8, "mean_absolute_difference_in_changes_between_members_as_percent_of_their_mean_size": 5.0}, "RPBE against r²SCAN+rVV10": {"on_each_member's_sign": {"agree": 3, "disagree": 0}, "on_each_pair's_order": {"agree": 2, "disagree": 1}, "mean_difference": 0.0567, "mean_absolute_difference_as_percent_of_the_mean_size": 7.7, "mean_absolute_difference_in_changes_between_members_as_percent_of_their_mean_size": 70.0}, "ωB97M-V on a cluster against r²SCAN+rVV10": {"on_each_member's_sign": {"agree": 3, "disagree": 0}, "on_each_pair's_order": {"agree": 3, "disagree": 0}, "mean_difference": 0.213, "mean_absolute_difference_as_percent_of_the_mean_size": 12.6, "mean_absolute_difference_in_changes_between_members_as_percent_of_their_mean_size": 7.5}}}, {"quantity": "the largest rise on the whole way from the reactants to the products, any desorption included, in eV", "methods_and_checks": ["Plane-wave PAW DFT on slabs in VASP 6.6.1, with no zero-point terms. A learned potential proposed the structures, r²SCAN+rVV10 converged them, and any other method is a single point on those. Where 17 saddles from the same search were set against experiments, mostly for small molecules on silicon and metals, r²SCAN+rVV10's energy from the gas was off by 0.38 eV on average (70% of their mean size), and too low in 16. Against seven measured activation energies of eliminations from silanes, halodisilanes and germanes in the gas, r²SCAN+rVV10 with zero-point terms was off by 0.18 eV on average (8%), and missed our mark on the changes between like reactions (0.28 eV off, or about 100% of their mean size). On those molecules ωB97M-V (7%) and CCSD(T) (5%) met our marks. The highest step of one atom's removal didn't predict the measured activation energies of eight whole etches of Si and SiO₂, and missed our mark. Three of those, all by halogens or their atoms, had a stage for which no path to a stable product was found, and the other five were off by 0.8 eV on average (about 80%). These checks, and any counts of repeated searches, are from calculations in our DFT code, another code. The quickest 26 of 28 steps that were searched afresh in both codes had the same sort of outcome, though in one a search found only a part of the path. Their r²SCAN+rVV10 barriers and other energies differed by a mean 0.018 eV (under 2%), and by at most 0.05 eV but for two reaction energies (0.13 and 0.28 eV), whose searches probably found different products. The other 2 weren't compared. RPBE has no dispersion term, so can put a state that dispersion binds, as it does a large adsorbed molecule, far too high. The methods' agreement is therefore also counted without it. A value “on a cluster” is a hybrid's on the slab, corrected to the named method on a cluster that is cut from it, and so isn't independent of that hybrid's."], "members": [{"member": "0, (*O)₃SiF, bond to *O (a back bond)", "note": "Its own record lists a doubt. It counts from a form of the surface 0.25 eV below the prepared one.", "r²SCAN+rVV10": 1.9, "CCSD(T) on a cluster": 2.24, "HSE06-D3(BJ)": 1.97, "rev-vdW-DF2": 1.79, "RPBE": 1.87, "ωB97M-V on a cluster": 2.11}, {"member": "1, (*O)₂SiF₂, bond to *O (a back bond)", "note": "Its own record lists a doubt.", "r²SCAN+rVV10": 1.66, "CCSD(T) on a cluster": 2.02, "HSE06-D3(BJ)": 1.74, "rev-vdW-DF2": 1.58, "RPBE": 1.83, "ωB97M-V on a cluster": 1.89}, {"member": "2, (*O)SiF₃, bond to *O (a back bond)", "note": "Its own record lists a doubt.", "r²SCAN+rVV10": 1.5, "CCSD(T) on a cluster": 1.85, "HSE06-D3(BJ)": 1.57, "rev-vdW-DF2": 1.42, "RPBE": 1.61, "ωB97M-V on a cluster": 1.7}], "agreement": {"margin": 0.03, "all methods but CCSD(T) on a cluster and RPBE and ωB97M-V on a cluster": {"on_each_member's_sign": {"agree": 3, "disagree": 0}, "on_each_pair's_order": {"agree": 3, "disagree": 0}}, "all methods": {"on_each_member's_sign": {"agree": 3, "disagree": 0}, "on_each_pair's_order": {"agree": 3, "disagree": 0}}, "HSE06-D3(BJ) against r²SCAN+rVV10": {"on_each_member's_sign": {"agree": 3, "disagree": 0}, "on_each_pair's_order": {"agree": 3, "disagree": 0}, "mean_difference": 0.0733, "mean_absolute_difference_as_percent_of_the_mean_size": 4.3, "mean_absolute_difference_in_changes_between_members_as_percent_of_their_mean_size": 2.5}, "rev-vdW-DF2 against r²SCAN+rVV10": {"on_each_member's_sign": {"agree": 3, "disagree": 0}, "on_each_pair's_order": {"agree": 3, "disagree": 0}, "mean_difference": -0.09, "mean_absolute_difference_as_percent_of_the_mean_size": 5.3, "mean_absolute_difference_in_changes_between_members_as_percent_of_their_mean_size": 7.5}, "CCSD(T) on a cluster against r²SCAN+rVV10": {"on_each_member's_sign": {"agree": 3, "disagree": 0}, "on_each_pair's_order": {"agree": 3, "disagree": 0}, "mean_difference": 0.35, "mean_absolute_difference_as_percent_of_the_mean_size": 20.8, "mean_absolute_difference_in_changes_between_members_as_percent_of_their_mean_size": 5.0}, "RPBE against r²SCAN+rVV10": {"on_each_member's_sign": {"agree": 3, "disagree": 0}, "on_each_pair's_order": {"agree": 3, "disagree": 0}, "mean_difference": 0.0833, "mean_absolute_difference_as_percent_of_the_mean_size": 6.1, "mean_absolute_difference_in_changes_between_members_as_percent_of_their_mean_size": 50.0}, "ωB97M-V on a cluster against r²SCAN+rVV10": {"on_each_member's_sign": {"agree": 3, "disagree": 0}, "on_each_pair's_order": {"agree": 3, "disagree": 0}, "mean_difference": 0.213, "mean_absolute_difference_as_percent_of_the_mean_size": 12.6, "mean_absolute_difference_in_changes_between_members_as_percent_of_their_mean_size": 7.5}}}, {"quantity": "the saddle's energy from the gas, in eV", "methods_and_checks": ["Plane-wave PAW DFT on slabs in VASP 6.6.1, with no zero-point terms. A learned potential proposed the structures, r²SCAN+rVV10 converged them, and any other method is a single point on those. Where 17 saddles from the same search were set against experiments, mostly for small molecules on silicon and metals, r²SCAN+rVV10's energy from the gas was off by 0.38 eV on average (70% of their mean size), and too low in 16. Against seven measured activation energies of eliminations from silanes, halodisilanes and germanes in the gas, r²SCAN+rVV10 with zero-point terms was off by 0.18 eV on average (8%), and missed our mark on the changes between like reactions (0.28 eV off, or about 100% of their mean size). On those molecules ωB97M-V (7%) and CCSD(T) (5%) met our marks. The highest step of one atom's removal didn't predict the measured activation energies of eight whole etches of Si and SiO₂, and missed our mark. Three of those, all by halogens or their atoms, had a stage for which no path to a stable product was found, and the other five were off by 0.8 eV on average (about 80%). These checks, and any counts of repeated searches, are from calculations in our DFT code, another code. The quickest 26 of 28 steps that were searched afresh in both codes had the same sort of outcome, though in one a search found only a part of the path. Their r²SCAN+rVV10 barriers and other energies differed by a mean 0.018 eV (under 2%), and by at most 0.05 eV but for two reaction energies (0.13 and 0.28 eV), whose searches probably found different products. The other 2 weren't compared. RPBE has no dispersion term, so can put a state that dispersion binds, as it does a large adsorbed molecule, far too high. The methods' agreement is therefore also counted without it. A value “on a cluster” is a hybrid's on the slab, corrected to the named method on a cluster that is cut from it, and so isn't independent of that hybrid's."], "members": [{"member": "0, (*O)₃SiF, bond to *O (a back bond)", "note": "Its own record lists a doubt. It counts from a form of the surface 0.25 eV below the prepared one.", "r²SCAN+rVV10": 1.48, "CCSD(T) on a cluster": 1.8, "HSE06-D3(BJ)": 1.5, "rev-vdW-DF2": 1.38, "RPBE": 1.87, "ωB97M-V on a cluster": 1.66}, {"member": "1, (*O)₂SiF₂, bond to *O (a back bond)", "note": "Its own record lists a doubt.", "r²SCAN+rVV10": 1.26, "CCSD(T) on a cluster": 1.61, "HSE06-D3(BJ)": 1.3, "rev-vdW-DF2": 1.19, "RPBE": 1.73, "ωB97M-V on a cluster": 1.47}, {"member": "2, (*O)SiF₃, bond to *O (a back bond)", "note": "Its own record lists a doubt.", "r²SCAN+rVV10": 1.08, "CCSD(T) on a cluster": 1.44, "HSE06-D3(BJ)": 1.12, "rev-vdW-DF2": 1.0, "RPBE": 1.49, "ωB97M-V on a cluster": 1.27}], "agreement": {"margin": 0.03, "all methods but CCSD(T) on a cluster and RPBE and ωB97M-V on a cluster": {"on_each_member's_sign": {"agree": 3, "disagree": 0}, "on_each_pair's_order": {"agree": 3, "disagree": 0}}, "all methods": {"on_each_member's_sign": {"agree": 3, "disagree": 0}, "on_each_pair's_order": {"agree": 3, "disagree": 0}}, "HSE06-D3(BJ) against r²SCAN+rVV10": {"on_each_member's_sign": {"agree": 3, "disagree": 0}, "on_each_pair's_order": {"agree": 3, "disagree": 0}, "mean_difference": 0.0333, "mean_absolute_difference_as_percent_of_the_mean_size": 2.6, "mean_absolute_difference_in_changes_between_members_as_percent_of_their_mean_size": 5.0}, "rev-vdW-DF2 against r²SCAN+rVV10": {"on_each_member's_sign": {"agree": 3, "disagree": 0}, "on_each_pair's_order": {"agree": 3, "disagree": 0}, "mean_difference": -0.0833, "mean_absolute_difference_as_percent_of_the_mean_size": 6.5, "mean_absolute_difference_in_changes_between_members_as_percent_of_their_mean_size": 7.5}, "CCSD(T) on a cluster against r²SCAN+rVV10": {"on_each_member's_sign": {"agree": 3, "disagree": 0}, "on_each_pair's_order": {"agree": 3, "disagree": 0}, "mean_difference": 0.343, "mean_absolute_difference_as_percent_of_the_mean_size": 27.0, "mean_absolute_difference_in_changes_between_members_as_percent_of_their_mean_size": 10.0}, "RPBE against r²SCAN+rVV10": {"on_each_member's_sign": {"agree": 3, "disagree": 0}, "on_each_pair's_order": {"agree": 3, "disagree": 0}, "mean_difference": 0.423, "mean_absolute_difference_as_percent_of_the_mean_size": 33.2, "mean_absolute_difference_in_changes_between_members_as_percent_of_their_mean_size": 20.0}, "ωB97M-V on a cluster against r²SCAN+rVV10": {"on_each_member's_sign": {"agree": 3, "disagree": 0}, "on_each_pair's_order": {"agree": 3, "disagree": 0}, "mean_difference": 0.193, "mean_absolute_difference_as_percent_of_the_mean_size": 15.2, "mean_absolute_difference_in_changes_between_members_as_percent_of_their_mean_size": 7.5}}}, {"quantity": "the adsorption energy, in eV", "methods_and_checks": ["Plane-wave PAW DFT on slabs in VASP 6.6.1, with no zero-point terms. A learned potential proposed the structures, r²SCAN+rVV10 converged them, and any other method is a single point on those. Where 17 saddles from the same search were set against experiments, mostly for small molecules on silicon and metals, r²SCAN+rVV10's energy from the gas was off by 0.38 eV on average (70% of their mean size), and too low in 16. Against seven measured activation energies of eliminations from silanes, halodisilanes and germanes in the gas, r²SCAN+rVV10 with zero-point terms was off by 0.18 eV on average (8%), and missed our mark on the changes between like reactions (0.28 eV off, or about 100% of their mean size). On those molecules ωB97M-V (7%) and CCSD(T) (5%) met our marks. The highest step of one atom's removal didn't predict the measured activation energies of eight whole etches of Si and SiO₂, and missed our mark. Three of those, all by halogens or their atoms, had a stage for which no path to a stable product was found, and the other five were off by 0.8 eV on average (about 80%). These checks, and any counts of repeated searches, are from calculations in our DFT code, another code. The quickest 26 of 28 steps that were searched afresh in both codes had the same sort of outcome, though in one a search found only a part of the path. Their r²SCAN+rVV10 barriers and other energies differed by a mean 0.018 eV (under 2%), and by at most 0.05 eV but for two reaction energies (0.13 and 0.28 eV), whose searches probably found different products. The other 2 weren't compared. RPBE has no dispersion term, so can put a state that dispersion binds, as it does a large adsorbed molecule, far too high. The methods' agreement is therefore also counted without it. A value “on a cluster” is a hybrid's on the slab, corrected to the named method on a cluster that is cut from it, and so isn't independent of that hybrid's."], "members": [{"member": "0, (*O)₃SiF, bond to *O (a back bond)", "note": "Its own record lists a doubt. It counts from a form of the surface 0.25 eV below the prepared one.", "r²SCAN+rVV10": -0.43, "CCSD(T) on a cluster": -0.45, "HSE06-D3(BJ)": -0.47, "rev-vdW-DF2": -0.41, "RPBE": 0.09, "ωB97M-V on a cluster": -0.45}, {"member": "1, (*O)₂SiF₂, bond to *O (a back bond)", "note": "Its own record lists a doubt.", "r²SCAN+rVV10": -0.4, "CCSD(T) on a cluster": -0.41, "HSE06-D3(BJ)": -0.44, "rev-vdW-DF2": -0.39, "RPBE": -0.1, "ωB97M-V on a cluster": -0.42}, {"member": "2, (*O)SiF₃, bond to *O (a back bond)", "note": "Its own record lists a doubt.", "r²SCAN+rVV10": -0.42, "CCSD(T) on a cluster": -0.42, "HSE06-D3(BJ)": -0.45, "rev-vdW-DF2": -0.42, "RPBE": -0.11, "ωB97M-V on a cluster": -0.43}], "agreement": {"margin": 0.03, "all methods but CCSD(T) on a cluster and RPBE and ωB97M-V on a cluster": {"on_each_member's_sign": {"agree": 3, "disagree": 0}, "on_each_pair's_order": {"agree": 0, "disagree": 0, "too_close_to_tell": 3}}, "all methods": {"on_each_member's_sign": {"agree": 2, "disagree": 1}, "on_each_pair's_order": {"agree": 0, "disagree": 1, "too_close_to_tell": 2}}, "HSE06-D3(BJ) against r²SCAN+rVV10": {"on_each_member's_sign": {"agree": 3, "disagree": 0}, "on_each_pair's_order": {"agree": 0, "disagree": 0, "too_close_to_tell": 3}, "mean_difference": -0.0367, "mean_absolute_difference_as_percent_of_the_mean_size": 8.8, "mean_absolute_difference_in_changes_between_members_as_percent_of_their_mean_size": null}, "rev-vdW-DF2 against r²SCAN+rVV10": {"on_each_member's_sign": {"agree": 3, "disagree": 0}, "on_each_pair's_order": {"agree": 0, "disagree": 0, "too_close_to_tell": 3}, "mean_difference": 0.01, "mean_absolute_difference_as_percent_of_the_mean_size": 2.4, "mean_absolute_difference_in_changes_between_members_as_percent_of_their_mean_size": null}, "CCSD(T) on a cluster against r²SCAN+rVV10": {"on_each_member's_sign": {"agree": 3, "disagree": 0}, "on_each_pair's_order": {"agree": 0, "disagree": 0, "too_close_to_tell": 3}, "mean_difference": -0.01, "mean_absolute_difference_as_percent_of_the_mean_size": 2.4, "mean_absolute_difference_in_changes_between_members_as_percent_of_their_mean_size": null}, "RPBE against r²SCAN+rVV10": {"on_each_member's_sign": {"agree": 2, "disagree": 1}, "on_each_pair's_order": {"agree": 0, "disagree": 0, "too_close_to_tell": 3}, "mean_difference": 0.377, "mean_absolute_difference_as_percent_of_the_mean_size": 90.4, "mean_absolute_difference_in_changes_between_members_as_percent_of_their_mean_size": null}, "ωB97M-V on a cluster against r²SCAN+rVV10": {"on_each_member's_sign": {"agree": 3, "disagree": 0}, "on_each_pair's_order": {"agree": 0, "disagree": 0, "too_close_to_tell": 3}, "mean_difference": -0.0167, "mean_absolute_difference_as_percent_of_the_mean_size": 4.0, "mean_absolute_difference_in_changes_between_members_as_percent_of_their_mean_size": null}}}, {"quantity": "the reaction energy, in eV", "methods_and_checks": ["Plane-wave PAW DFT on slabs in VASP 6.6.1, with no zero-point terms. A learned potential proposed the structures, r²SCAN+rVV10 converged them, and any other method is a single point on those. Where 17 saddles from the same search were set against experiments, mostly for small molecules on silicon and metals, r²SCAN+rVV10's energy from the gas was off by 0.38 eV on average (70% of their mean size), and too low in 16. Against seven measured activation energies of eliminations from silanes, halodisilanes and germanes in the gas, r²SCAN+rVV10 with zero-point terms was off by 0.18 eV on average (8%), and missed our mark on the changes between like reactions (0.28 eV off, or about 100% of their mean size). On those molecules ωB97M-V (7%) and CCSD(T) (5%) met our marks. The highest step of one atom's removal didn't predict the measured activation energies of eight whole etches of Si and SiO₂, and missed our mark. Three of those, all by halogens or their atoms, had a stage for which no path to a stable product was found, and the other five were off by 0.8 eV on average (about 80%). These checks, and any counts of repeated searches, are from calculations in our DFT code, another code. The quickest 26 of 28 steps that were searched afresh in both codes had the same sort of outcome, though in one a search found only a part of the path. Their r²SCAN+rVV10 barriers and other energies differed by a mean 0.018 eV (under 2%), and by at most 0.05 eV but for two reaction energies (0.13 and 0.28 eV), whose searches probably found different products. The other 2 weren't compared. RPBE has no dispersion term, so can put a state that dispersion binds, as it does a large adsorbed molecule, far too high. The methods' agreement is therefore also counted without it. A value “on a cluster” is a hybrid's on the slab, corrected to the named method on a cluster that is cut from it, and so isn't independent of that hybrid's."], "members": [{"member": "0, (*O)₃SiF, bond to *O (a back bond)", "note": "Its own record lists a doubt. It counts from a form of the surface 0.25 eV below the prepared one. It's to the lowest product found. The path's own is -0.37 eV in r²SCAN+rVV10. ", "r²SCAN+rVV10": -0.45, "HSE06-D3(BJ)": -0.51, "rev-vdW-DF2": -0.48, "RPBE": -0.48}, {"member": "1, (*O)₂SiF₂, bond to *O (a back bond)", "note": "Its own record lists a doubt. It's to the lowest product found. The path's own is +0.29 eV in r²SCAN+rVV10.", "r²SCAN+rVV10": 0.19, "HSE06-D3(BJ)": 0.14, "rev-vdW-DF2": 0.12, "RPBE": 0.3}, {"member": "2, (*O)SiF₃, bond to *O (a back bond)", "note": "Its own record lists a doubt. It's to the lowest product found. The path's own is +0.94 eV in r²SCAN+rVV10.", "r²SCAN+rVV10": 0.73, "HSE06-D3(BJ)": 0.68, "rev-vdW-DF2": 0.59, "RPBE": 0.32}], "agreement": {"margin": 0.03, "all methods but RPBE": {"on_each_member's_sign": {"agree": 3, "disagree": 0}, "on_each_pair's_order": {"agree": 3, "disagree": 0}}, "all methods": {"on_each_member's_sign": {"agree": 3, "disagree": 0}, "on_each_pair's_order": {"agree": 2, "disagree": 0, "too_close_to_tell": 1}}, "HSE06-D3(BJ) against r²SCAN+rVV10": {"on_each_member's_sign": {"agree": 3, "disagree": 0}, "on_each_pair's_order": {"agree": 3, "disagree": 0}, "mean_difference": -0.0533, "mean_absolute_difference_as_percent_of_the_mean_size": 11.7, "mean_absolute_difference_in_changes_between_members_as_percent_of_their_mean_size": 0.8}, "rev-vdW-DF2 against r²SCAN+rVV10": {"on_each_member's_sign": {"agree": 3, "disagree": 0}, "on_each_pair's_order": {"agree": 3, "disagree": 0}, "mean_difference": -0.08, "mean_absolute_difference_as_percent_of_the_mean_size": 17.5, "mean_absolute_difference_in_changes_between_members_as_percent_of_their_mean_size": 9.3}, "RPBE against r²SCAN+rVV10": {"on_each_member's_sign": {"agree": 3, "disagree": 0}, "on_each_pair's_order": {"agree": 2, "disagree": 0, "too_close_to_tell": 1}, "mean_difference": -0.11, "mean_absolute_difference_as_percent_of_the_mean_size": 40.1, "mean_absolute_difference_in_changes_between_members_as_percent_of_their_mean_size": 44.1}}}]}